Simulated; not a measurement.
{"formula": "MgAlF5·2H2O", "space_group": "Imma", "property": "dielectric response", "method": {"name": "r²SCAN perturbation theory, at 0 K", "program": "dft"}, "notes": ["Harmonic stretches of bonds to H lie several per cent above the real ones.", "Any group that turns in the real crystal, and would add to the static permittivity, is held here in one orientation.", "The indices and the reflectance, at normal incidence, hold well below the gap and above the vibrations, and the polarisability is by Clausius and Mossotti's relation. A single permittivity is a mean over directions, and the single index and the reflectance follow from the mean electronic permittivity. The principal indices are listed lowest first, and the birefringence is their spread.", "Tensors have x along a and y in the plane of a and b, and a Born tensor is that of the atom at its site's listed position, with a row for each direction of the field. An element's sites are numbered in the structure's order.", "The listed frequencies are harmonic, at Γ and transverse, with each degenerate set given once. Stability away from Γ wasn't calculated.", "The remaining notes are on the crystal's structure and ground state.", "The gap in r²SCAN is typically 20 to 30% too narrow, by our tests."], "values": {"static_permittivity": 5.11, "electronic_permittivity": 1.97, "ionic_permittivity": 3.13, "refractive_index": 1.41, "principal_refractive_indices": [1.388, 1.407, 1.42], "birefringence": 0.032, "reflectance_below_the_gap": 0.028, "electronic_polarisability_Å3_per_formula_unit": 6.97, "static_permittivity_tensor": [[4.57, 0, 0], [0, 6.11, 0], [0, 0, 4.63]], "electronic_permittivity_tensor": [[2.02, 0, 0], [0, 1.93, 0], [0, 0, 1.98]], "born_charges_e": [{"site": "Mg", "mean": 2.05, "tensor": [[2.08, 0, 0], [0, 1.98, 0.02], [0, 0.02, 2.11]]}, {"site": "Al", "mean": 2.9, "tensor": [[2.96, 0, -0.12], [0, 2.98, 0], [0.08, 0, 2.77]]}, {"site": "O", "mean": -0.93, "tensor": [[-1.0, 0, 0], [0, -0.8, 0.06], [0, 0.09, -1.0]]}, {"site": "H", "mean": 0.52, "tensor": [[0.64, 0.06, -0.2], [0.07, 0.42, -0.04], [-0.22, -0.04, 0.52]]}, {"site": "F1", "mean": -1.03, "tensor": [[-1.54, 0, 0], [0, -0.78, 0], [0, 0, -0.78]]}, {"site": "F2", "mean": -1.04, "tensor": [[-1.02, -0.1, 0.07], [-0.11, -1.06, -0.28], [0.02, -0.27, -1.04]]}], "infrared_active_frequencies_cm-1": [121, 130, 163, 164, 186, 226, 235, 237, 250, 255, 288, 329, 331, 351, 385, 408, 445, 461, 468, 472, 490, 505, 563, 577, 584, 610, 611, 639, 1678, 1720, 3626, 3636, 3668], "permittivity_that_each_adds": [0.01, 0.14, 0.04, 0.01, 0.2, 0.01, 0.08, 0.19, 0.29, 0.23, 0.08, 0.36, 0.05, 0.0, 0.44, 0.05, 0.07, 0.16, 0.01, 0.0, 0.0, 0.08, 0.18, 0.06, 0.03, 0.16, 0.16, 0.0, 0.02, 0.0, 0.0, 0.01, 0.02], "other_optical_frequencies_cm-1": [112, 114, 153, 157, 168, 182, 185, 188, 197, 217, 220, 253, 264, 278, 306, 321, 323, 331, 337, 368, 403, 421, 430, 439, 471, 484, 540, 570, 579, 603, 615, 617, 689, 699, 705, 1672, 1725, 3627, 3643, 3656, 3664, 3666], "highest_polar_longitudinal_frequency_cm-1": 3716}, "structure": {"cell": {"a": 7.101, "b": 10.251, "c": 6.545}, "sites": [["Mg", "4a", 0, 0, 0], ["Al", "4c", 0.25, 0.25, 0.25], ["O", "8h", 0, 0.0722, 0.7062], ["H", "16j", 0.1081, 0.0927, 0.6216], ["F", "4e", 0, 0.25, 0.324], ["F", "16j", 0.2044, 0.1259, 0.0625]], "relaxed_in": "r²SCAN", "starting_structure": "a measured one from the Crystallography Open Database"}, "ground_state": {"method": "r²SCAN", "program": "dft", "energy_above_hull_meV_per_atom": 0, "magnetic_order": "none"}, "notes_on_the_results": {"notes": ["Of the 3.13 that the ions add to the mean permittivity, 0.44 comes from the vibration at 385 cm⁻¹ (kinetic energy 76% H), 0.36 from that at 329 cm⁻¹ (48% F and 39% Al) and 0.29 from that at 250 cm⁻¹ (65% F and 26% Mg). The lowest vibration that adds 0.1 or more is at 130 cm⁻¹ (80% O and 14% F), and adds 0.14. The polar vibrations' mean frequency, weighted by what each adds and taken over inverse squares, is 278 cm⁻¹.", "The lowest optical vibration's kinetic energy is 89% F, and the highest one's 93% H.", "The structure's symmetry forbids piezoelectricity."], "on_the_method": {"known_error": "In our tests against measurements, in r²SCAN, electronic permittivities of main-group and closed-shell compounds were typically 4% too high (65 crystals), and static ones under 20 were 4% off (85, mostly measured at room temperature), but no tested crystal was molecular or hydrogen-bonded."}}, "run_times": {"this_property": ["r²SCAN DFPT Γ-point phonons, permittivity and Born charges with their ground state (26 atoms, 48 k-points, further k-points of its own for the field's response): 37 s on 16 vCPUs (AMD EPYC)."]}}